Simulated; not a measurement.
{"formula": "Y8SiAs3Te4", "space_group": "R-3m", "property": "optical response and colour of a metal", "method": {"name": "r²SCAN+rVV10", "program": "dft", "known_error": "In our tests on 21 metals, its reflectance near 633 nm missed the measured one by 4 percentage points in the median, but by 19 to 28 in copper, TiN and AuAl₂, and in an earlier test by 38 in VN."}, "notes": ["The spectrum is that of independent particles, without local fields or spin–orbit coupling. The free electrons' damping isn't calculated, but taken as 0.1 eV. The transitions between bands are smeared by 0.1 eV, and their lifetimes, which would smooth peaks and dips, are left out.", "A reflectance is a flat surface's at normal incidence, and the colour is that of its mirror reflection in daylight. They and ε are means over polarisations. The film is free-standing and has that mean ε, and the sunlight is AM1.5G. The sphere is far smaller than the wavelength, and a value for a range is a mean over photon energy.", "The lowest plasmon is taken as the first energy at which ε₁ rises through zero with an ε₂ under 2, or under 5 if that zero is sharp. The strongest peak of energy loss can lie far higher."], "values": {"unscreened_plasma_energy_of_free_electrons_eV": 3.84, "least_unscreened_plasma_energy_over_polarisations_eV": 3.15, "polarisation_of_plasmon_and_onset": "across c", "lowest_plasmon_eV": 1.23, "interband_onset_eV": null, "width_of_clear_window_above_plasmon_eV": 0.0, "reflectance_percent": {"450 nm": 32, "550 nm": 29, "633 nm": 30, "650 nm": 30}, "permittivity_at_633_nm": {"ε1": 6.6, "ε2": 6.8}, "interband_ε2": {"0.5 eV": 0.89, "0.75 eV": 0.81, "1 eV": 0.75, "1.25 eV": 3.4, "1.5 eV": 3.8, "2 eV": 6.6, "3 eV": 8.1, "5 eV": 10}, "colour_CIELAB": {"L*": 61, "a*": 3, "b*": -4, "C*": 5}, "sunlight_absorbed_by_an_opaque_piece_percent": 63, "daylight_through_a_10_nm_film_percent": 51, "width_of_hyperbolic_range_eV": 0.22, "absorption_of_a_small_sphere_in_water_um2_per_um3": {"400 to 700 nm": 12, "700 to 1350 nm": 12}, "mean_interband_ε2_from_800_to_2500_nm": 1.8}, "structure": {"cell": {"a": 8.391, "c": 21.067}, "sites": [["Y", "6c", 0, 0, 0.2602], ["Y", "18h", 0.1646, 0.8354, 0.0731], ["Si", "3a", 0, 0, 0], ["As", "9e", 0.5, 0, 0], ["Te", "3b", 0, 0, 0.5], ["Te", "9d", 0.5, 0, 0.5]], "relaxed_in": "r²SCAN+rVV10", "starting_structure": "a calculated one from the Alexandria database"}, "ground_state": {"method": "r²SCAN+rVV10", "program": "dft", "energy_above_hull_meV_per_atom": 0, "magnetic_order": "none"}, "notes_on_the_results": {"notes": ["The free electrons' plasma energy is 3.84 eV (4.1 across c and 3.2 along c). The plasmon is given for light polarised across c, where the crystal conducts best. With the transitions between bands, the lowest plasmon lies at 1.23 eV, where that polarisation's ε₁ rises through zero and ε₂, with the free electrons' part, is 2.3. With such a loss a zero counts only if its width is under a fifth of its energy, and this one's width is 0.22 eV, which depends on the assumed damping. By axis, the lowest plasmons are: 1.23 eV across c and 0.87 eV along c.", "Up to 8 eV, the mean ε₂ of the transitions between bands has a local peak of 10 at 4.7 eV. For light polarised across c, the ε₂ of the transitions between bands is already over 1 at 0.3 eV, the lowest energy that is looked at, so no onset is given. But it falls under 1 higher up. Counting only energies below 5 eV, it stays there longest from 0.93 eV, and that stretch ends at 1.15 eV. It is over 1 at the plasmon, so no clear window, in which it would stay under 1, opens there.", "At 633 nm, depending on the polarisation, it reflects 28% across c and 33% along c, a contrast of 4 points by the unrounded values.", "Between 0.5 and 5 eV, a small sphere of it in water absorbs with its most prominent peak at 1.11 eV, where its cross-section for each volume is 37 μm² per μm³ and ε is −3.2 + 2.2i for the polarisation that absorbs most. The sphere's plasmon needs ε₁ near −3.5 and a small ε₂.", "From 0.92 eV to 1.14 eV the crystal is hyperbolic: ε₁ is negative for one polarisation and positive for another, and in both larger in size than ε₂. The loss matters least at 0.98 eV, where ε is −7.8 + 2.7i across c and 4.0 + 1.4i along c. Its lower end is set by the positive ε₁, and just beyond it ε is 1.6 + 1.7i along c. Its upper end is set by the negative ε₁, and just beyond it ε is −2.0 + 2.1i across c."]}, "run_times": {"this_property": ["r²SCAN+rVV10 single point with independent-particle optics (16 atoms, 162 k-points, 81-point k-mesh for the optics, 259 bands, k·p interpolation between the k-points): 46 s on 16 vCPUs (AMD EPYC)."]}}